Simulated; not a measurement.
{"formula": "InSbSe3", "space_group": "Pnma", "property": "core-level shift in X-ray photoemission", "of": {"line": "Sb 3d", "reference": "antimony, in space group 166"}, "method": {"name": "r²SCAN without spin–orbit coupling, with a core electron taken out of one atom in a supercell of 60 atoms, and the valence electrons relaxed (ΔSCF). Our own script subtracts the reference crystal's result", "program": "VASP 6.6.1, with our DFT code and pydefect 0.10.1 for a charged supercell's images", "known_error": "In our tests on 31 lines of mostly covalent crystals with a gap and no oxygen or halogen, it missed the measured shifts by 0.3 eV on average, usually too high, and by about 0.9 in diamond, AlN and ZnS, while in ionic oxides most shifts were about 1 eV too high."}, "notes": ["The hole leaves the supercell charged. The screening part includes a correction of +0.16 eV for its periodic images, with the electrons' permittivity of 9.6 to 12.1 that our DFT code gives in r²SCAN.", "Counted from the valence band's top, as the known error's measurements of such crystals are too, a shift tells as much of that top as of the atom's charge. Counted from the Fermi level, as most spectra are, the line would lie higher by up to that top's real distance from the conduction band. The top is r²SCAN's, whose error differs between kinds of state, so a small shift between two crystals with unlike tops may be the functional's.", "A positive shift is a higher binding energy than the reference's. The initial-state part is from the level's depth in the ground state, and the screening part is positive where the hole is screened less well than in the reference. Satellites, vibrations and surfaces are left out.", "The level's depth is from the crystal's own cell, and the screening part from two runs of the supercell with the same settings, with the hole and without. There the hole's atom is a species of its own, and the others may have softer PAW files.", "The reference was calculated at its measured structure.", "The remaining notes are on the crystal's structure and ground state.", "The gap in r²SCAN+rVV10 is typically 20 to 30% too narrow, by our tests."], "structure": {"cell": {"a": 9.744, "b": 4, "c": 13.904}, "sites": [["In", "4c", 0.1481, 0.25, 0.0454], ["Sb", "4c", 0.0288, 0.25, 0.6429], ["Se", "4c", 0.0048, 0.25, 0.8811], ["Se", "4c", 0.161, 0.25, 0.4771], ["Se", "4c", 0.3065, 0.25, 0.2069]], "relaxed_in": "r²SCAN+rVV10", "starting_structure": "a calculated one from the Materials Project"}, "values": {"binding_energy_from_the_valence_band_top_eV": 528.47, "binding_energy_shift_eV": 0.27, "initial_state_part_eV": -0.37, "screening_part_eV": 0.64, "counted_from": "the valence band's top", "reference_counted_from": "the Fermi level"}, "ground_state": {"method": "r²SCAN+rVV10", "program": "our DFT code", "energy_above_hull_meV_per_atom": 0, "magnetic_order": "none"}, "run_times": {"this_property": ["Our DFT code, r²SCAN DFPT permittivity and Born charges with their ground state (20 atoms, 63 k-points, further k-points of its own for the field's response): 3.2 min on 16 vCPUs (Intel Xeon).", "pydefect, image-charge correction: 2 s on 4 vCPUs (AMD EPYC).", "Its runs, timed or not, include those on its reference."]}}